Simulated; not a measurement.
{"formula": "MgRuF6", "space_group": "R-3", "property": "magnetic ground state among collinear orders", "method": {"name": "r²SCAN", "program": "dft", "known_error": "On insulators without a U in our tests, it told rightly whether a magnet has a net moment or is an antiferromagnet in 124 of 135, missed measured ordered moments by 0.4 μB on average, and gave an order to 9 of 22 that really have none. Its competing phases and elements may have used one too. Put on one zero, their energies agreed within 0.13 meV per atom in nine of ten, but about one magnetic run in fifty ended in another state."}, "notes": ["The moments are spins alone, and a site's is that within a sphere whose radius is about 0.4 of its atom's shortest bond. That holds only a third to three quarters of a 4d or 5d ion's spin."], "caution": "Some of these results are doubtful; see the notes after them.", "values": {"magnetic_order": "antiferromagnetic", "kind_of_order_is_decided_in_this_method": false, "net_moment_μB_per_formula_unit": 0.0, "site_moments_μB": {"Ru": [1.19, -1.19], "F": [0.07, -0.07, 0.04, -0.04]}, "list_of_orders_from_another_structure_or_filling": [{"order": "the ground state's order (spins opposed in half of the Ru–Ru pairs at 5.02 Å, all at 5.07 Å, none at 5.38 Å, none at 5.40 Å and all at 5.44 Å)", "energy_meV_per_magnetic_atom": -0.5}, {"order": "spins opposed in all of the Ru–Ru pairs at 5.02 Å, none at 5.07 Å, none at 5.38 Å, all at 5.40 Å and all at 5.44 Å", "energy_meV_per_magnetic_atom": -0.2}, {"order": "spins opposed in half of the Ru–Ru pairs at 5.02 Å, all at 5.07 Å, all at 5.38 Å, none at 5.40 Å and all at 5.44 Å", "energy_meV_per_magnetic_atom": -0.1}, {"order": "parallel spins", "energy_meV_per_magnetic_atom": 0}]}, "structure": {"cell": {"a": 5.036, "c": 13.68}, "sites": [["Mg", "3a", 0, 0, 0], ["Ru", "3b", 0, 0, 0.5], ["F", "18f", 0.0075, 0.378, 0.2493]], "relaxed_in": "r²SCAN", "starting_structure": "a calculated one, made by putting other elements into a structure from the Materials Project or the Crystallography Open Database and relaxing it with the learned potential PET-OMat"}, "ground_state": {"method": "r²SCAN", "program": "dft", "energy_above_hull_meV_per_atom": 0}, "notes_on_the_results": {"notes": ["By their coarse meshes of k-points, the list's energies can be several meV off.", "The runs in the list of orders had another structure, spin state or filling of the orbitals than the ground state, so their energies don't measure the coupling of its spins.", "The lowest orders that were compared lie within 1 meV per magnetic atom of each other, so in this method the crystal would order only below about 10 K, if at all, unless other pairs of spins couple more strongly.", "The magnetic order is undecided, since the lowest states are too close to rank with confidence. One of them has a net moment of 2.0 μB per formula unit, and the values are for another. Spins are opposed in 2/3 of the Ru–Ru pairs at 5.04 Å and in 1/3 at 5.41 Å. The spins form alternating (101) layers, 4.2 Å apart.", "This is the lowest state found from 15 collinear starts. The list's distances and energies, per Ru, are from rougher runs with fewer k-points, on one structure close to the final one. With the two compared states relaxed and with the full k-points, this state lies 0.5 meV per Ru below parallel spins. In the rougher runs, an opposed order at −0.1 meV per Ru has a gap in r²SCAN that is 0.11 eV wider than parallel spins'. The list leaves out further states, from +0.1 up.", "Parallel spins gain 153 meV per Ru on leaving the crystal's symmetry, under which the electrons share a degenerate level's orbitals equally. That comes from filling some of those orbitals rather than others, together with the distortion, and mostly from the filling if the atoms hardly move. The comparison of the orders allows for it.", "A distortion to a lower symmetry strains the crystal by up to 1.0% and shifts atoms by up to 0.03 Å, which is averaged out in the structure that is given. Before that averaging, Ru has 6 F (4 at 1.91 and 2 at 1.94 Å).", "Without a U, the gap in r²SCAN of a compound with moments on an open d shell can be several times too narrow.", "The ground state leaves out spin–orbit coupling, which is strong on Ru, and can change or remove the moments, and with them the order and any gap."]}}